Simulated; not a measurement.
{"formula": "Cr2Ni5Rh", "space_group": "Immm", "property": "magnetic ground state among collinear orders", "method": {"name": "r²SCAN", "program": "dft", "known_error": "On metals of V to Ni other than oxides and halides in our tests, it told rightly whether a magnet has a net moment or is an antiferromagnet in 82 of 96, made strong magnets' net moments 14% too large on average, and gave moments to 13 of 22 that have no magnetic order. Its competing phases and elements may have used any of our builds. Put on one zero, their energies agreed within 0.13 meV per atom in nine of ten, but about one magnetic run in fifty ended in another state."}, "notes": ["The moments are spins alone, and a site's is that within a sphere whose radius is about 0.4 of its atom's shortest bond.", "A label such as Cr1 counts that element's sites, in the structure's order.", "Moments that are too large can reverse the polarisation's sign, as they do in iron.", "r²SCAN puts the magnetic metals Cr, Fe and Co too low in energy beside many of their compounds, so one that has been made can seem unstable, most of all where that element is among its competing phases.", "In our tests r²SCAN made most magnetic metals' net moments too large, a few by over half. A weak moment can be several times too large, and even a large one may not be real."], "caution": "Some of these results are doubtful; see the notes after them.", "structure": {"cell": {"a": 5.053, "b": 5.061, "c": 7.27}, "sites": [["Cr", "2a", 0, 0, 0], ["Cr", "2d", 0.5, 0, 0.5], ["Ni", "2b", 0, 0.5, 0.5], ["Ni", "8k", 0.25, 0.25, 0.25], ["Rh", "2c", 0.5, 0.5, 0]], "relaxed_in": "r²SCAN", "starting_structure": "a calculated one from the Alexandria database"}, "values": {"magnetic_order": "ferrimagnetic", "kind_of_order_is_decided_in_this_method": true, "net_moment_μB_per_formula_unit": 3.51, "magnetisation_T": 0.44, "site_moments_μB": {"Cr1": 2.83, "Cr2": -2.69, "Ni1": 0.65, "Ni2": 0.6, "Rh": 0.59}, "spin_polarisation_at_fermi_level_percent": -17, "list_of_orders": [{"order": "the ground state's order (spins opposed in all of the Cr1–Cr2 pairs at 2.58 Å, all at 4.36 Å and none of the Cr1–Cr1 pairs at 5.06 Å)", "energy_meV_per_magnetic_atom": -66}, {"order": "spins opposed in all of the Cr1–Cr2 pairs at 2.58 Å, half at 4.36 Å and 3/5 of the Cr1–Cr1 pairs at 5.06 Å", "energy_meV_per_magnetic_atom": -33}, {"order": "spins opposed in half of the Cr1–Cr2 pairs at 2.58 Å, half at 4.36 Å and none of the Cr1–Cr1 pairs at 5.06 Å", "energy_meV_per_magnetic_atom": -23}, {"order": "parallel spins", "energy_meV_per_magnetic_atom": 0}]}, "ground_state": {"method": "r²SCAN", "program": "dft", "energy_above_hull_meV_per_atom": 63}, "notes_on_the_results": {"notes": ["By their coarse meshes of k-points, the list's energies can be several meV off.", "The polarisation is averaged over about 0.1 eV, and is negative since it favours the minority spin.", "Spins are opposed in all of the Cr1–Cr2 pairs at 2.53 Å and in none of the Cr1–Ni2 pairs at 2.55 Å.", "This is the lowest state found from 11 collinear starts. The list's distances and energies, per Cr or Ni atom, are from rougher runs with fewer k-points, on the structure relaxed from parallel spins. With the two compared states relaxed and with the full k-points, this state lies 67 meV per Cr or Ni atom below parallel spins. The list leaves out further states, from −4.4 up."]}}